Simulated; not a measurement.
{"series": "A molecule breaks one of a surface atom's bonds (the etchant: H₂O; the proton's relay: none; the surface: Ge(111), with one X on each top Ge atom; the site: 1; the bond: to *Ge (a back bond); the atom's end groups: X; the atom's bonds to the solid: 3)", "what_changes": "the halogen X", "about": "These values are gathered from the members' own records, and the series may have further members that aren't given here. A pair of members is compared in the methods that have both. The methods disagree on it if two put it in opposite orders, each by more than any stated margin, and it's otherwise too close to tell if one is within that margin. Signs are counted likewise. A percentage is null where the mean size is within the margin. Agreement between methods doesn't show that they're right.", "quantities": [{"quantity": "the barrier from the lowest earlier minimum on the surface to the saddle, in eV", "methods_and_checks": [{"for": ["F"], "about": "Plane-wave PAW DFT on slabs in the DFT code, with no zero-point terms. A learned potential proposed the structures, r²SCAN+rVV10 converged them, and any other method is a single point on those. Where 17 saddles from the same search were set against experiments, mostly for small molecules on silicon and metals, r²SCAN+rVV10's energy from the gas was off by 0.38 eV on average (70% of their mean size), and too low in 16. Against seven measured activation energies of eliminations from silanes, halodisilanes and germanes in the gas, r²SCAN+rVV10 with zero-point terms was off by 0.18 eV on average (8%), and missed our mark on the changes between like reactions (0.28 eV off, or about 100% of their mean size). On those molecules ωB97M-V (7%) and CCSD(T) (5%) met our marks. The highest step of one atom's removal didn't predict the measured activation energies of eight whole etches of Si and SiO₂, and missed our mark. Three of those, all by halogens or their atoms, had a stage for which no path to a stable product was found, and the other five were off by 0.8 eV on average (about 80%). RPBE has no dispersion term, so can put a state that dispersion binds, as it does a large adsorbed molecule, far too high. The methods' agreement is therefore also counted without it."}, {"for": ["Br"], "about": "Plane-wave PAW DFT on slabs in the DFT code, with no zero-point terms. A learned potential proposed the structures, r²SCAN+rVV10 converged them, and any other method is a single point on those. Where 17 saddles from the same search were set against experiments, mostly for small molecules on silicon and metals, r²SCAN+rVV10's energy from the gas was off by 0.38 eV on average (70% of their mean size), and too low in 16. Against seven measured activation energies of eliminations from silanes, halodisilanes and germanes in the gas, r²SCAN+rVV10 with zero-point terms was off by 0.18 eV on average (8%), and missed our mark on the changes between like reactions (0.28 eV off, or about 100% of their mean size). On those molecules ωB97M-V (7%) and CCSD(T) (5%) met our marks. The highest step of one atom's removal didn't predict the measured activation energies of eight whole etches of Si and SiO₂, and missed our mark. Three of those, all by halogens or their atoms, had a stage for which no path to a stable product was found, and the other five were off by 0.8 eV on average (about 80%). RPBE has no dispersion term, so can put a state that dispersion binds, as it does a large adsorbed molecule, far too high. The methods' agreement is therefore also counted without it. A value “on a cluster” is a hybrid's on the slab, corrected to the named method on a cluster that is cut from it, and so isn't independent of that hybrid's."}], "members": [{"member": "F", "r²SCAN+rVV10": 1.85, "HSE06-D3(BJ)": 2.01, "rev-vdW-DF2": 1.84, "RPBE": 1.94, "ωB97M-V": 2.06}, {"member": "Br", "r²SCAN+rVV10": 2.63, "HSE06-D3(BJ)": 2.86, "rev-vdW-DF2": 2.55, "RPBE": 3.09, "ωB97M-V on a cluster": 2.88}], "agreement": {"margin": 0.03, "all methods but RPBE and ωB97M-V on a cluster": {"on_each_member's_sign": {"agree": 2, "disagree": 0}, "on_each_pair's_order": {"agree": 1, "disagree": 0}}, "all methods": {"on_each_member's_sign": {"agree": 2, "disagree": 0}, "on_each_pair's_order": {"agree": 1, "disagree": 0}}, "HSE06-D3(BJ) against r²SCAN+rVV10": {"on_each_member's_sign": {"agree": 2, "disagree": 0}, "on_each_pair's_order": {"agree": 1, "disagree": 0}, "mean_difference": 0.195, "mean_absolute_difference_as_percent_of_the_mean_size": 8.7, "mean_absolute_difference_in_changes_between_members_as_percent_of_their_mean_size": 9.0}, "rev-vdW-DF2 against r²SCAN+rVV10": {"on_each_member's_sign": {"agree": 2, "disagree": 0}, "on_each_pair's_order": {"agree": 1, "disagree": 0}, "mean_difference": -0.045, "mean_absolute_difference_as_percent_of_the_mean_size": 2.0, "mean_absolute_difference_in_changes_between_members_as_percent_of_their_mean_size": 9.0}, "RPBE against r²SCAN+rVV10": {"on_each_member's_sign": {"agree": 2, "disagree": 0}, "on_each_pair's_order": {"agree": 1, "disagree": 0}, "mean_difference": 0.275, "mean_absolute_difference_as_percent_of_the_mean_size": 12.3, "mean_absolute_difference_in_changes_between_members_as_percent_of_their_mean_size": 47.4}}}, {"quantity": "the largest rise on the whole way from the reactants to the products, any desorption included, in eV", "methods_and_checks": [{"for": ["F"], "about": "Plane-wave PAW DFT on slabs in the DFT code, with no zero-point terms. A learned potential proposed the structures, r²SCAN+rVV10 converged them, and any other method is a single point on those. Where 17 saddles from the same search were set against experiments, mostly for small molecules on silicon and metals, r²SCAN+rVV10's energy from the gas was off by 0.38 eV on average (70% of their mean size), and too low in 16. Against seven measured activation energies of eliminations from silanes, halodisilanes and germanes in the gas, r²SCAN+rVV10 with zero-point terms was off by 0.18 eV on average (8%), and missed our mark on the changes between like reactions (0.28 eV off, or about 100% of their mean size). On those molecules ωB97M-V (7%) and CCSD(T) (5%) met our marks. The highest step of one atom's removal didn't predict the measured activation energies of eight whole etches of Si and SiO₂, and missed our mark. Three of those, all by halogens or their atoms, had a stage for which no path to a stable product was found, and the other five were off by 0.8 eV on average (about 80%). RPBE has no dispersion term, so can put a state that dispersion binds, as it does a large adsorbed molecule, far too high. The methods' agreement is therefore also counted without it."}, {"for": ["Br"], "about": "Plane-wave PAW DFT on slabs in the DFT code, with no zero-point terms. A learned potential proposed the structures, r²SCAN+rVV10 converged them, and any other method is a single point on those. Where 17 saddles from the same search were set against experiments, mostly for small molecules on silicon and metals, r²SCAN+rVV10's energy from the gas was off by 0.38 eV on average (70% of their mean size), and too low in 16. Against seven measured activation energies of eliminations from silanes, halodisilanes and germanes in the gas, r²SCAN+rVV10 with zero-point terms was off by 0.18 eV on average (8%), and missed our mark on the changes between like reactions (0.28 eV off, or about 100% of their mean size). On those molecules ωB97M-V (7%) and CCSD(T) (5%) met our marks. The highest step of one atom's removal didn't predict the measured activation energies of eight whole etches of Si and SiO₂, and missed our mark. Three of those, all by halogens or their atoms, had a stage for which no path to a stable product was found, and the other five were off by 0.8 eV on average (about 80%). RPBE has no dispersion term, so can put a state that dispersion binds, as it does a large adsorbed molecule, far too high. The methods' agreement is therefore also counted without it. A value “on a cluster” is a hybrid's on the slab, corrected to the named method on a cluster that is cut from it, and so isn't independent of that hybrid's."}], "members": [{"member": "F", "r²SCAN+rVV10": 1.85, "HSE06-D3(BJ)": 2.01, "rev-vdW-DF2": 1.84, "RPBE": 1.94, "ωB97M-V": 2.06}, {"member": "Br", "r²SCAN+rVV10": 2.63, "HSE06-D3(BJ)": 2.86, "rev-vdW-DF2": 2.55, "RPBE": 3.12, "ωB97M-V on a cluster": 2.88}], "agreement": {"margin": 0.03, "all methods but RPBE and ωB97M-V on a cluster": {"on_each_member's_sign": {"agree": 2, "disagree": 0}, "on_each_pair's_order": {"agree": 1, "disagree": 0}}, "all methods": {"on_each_member's_sign": {"agree": 2, "disagree": 0}, "on_each_pair's_order": {"agree": 1, "disagree": 0}}, "HSE06-D3(BJ) against r²SCAN+rVV10": {"on_each_member's_sign": {"agree": 2, "disagree": 0}, "on_each_pair's_order": {"agree": 1, "disagree": 0}, "mean_difference": 0.195, "mean_absolute_difference_as_percent_of_the_mean_size": 8.7, "mean_absolute_difference_in_changes_between_members_as_percent_of_their_mean_size": 9.0}, "rev-vdW-DF2 against r²SCAN+rVV10": {"on_each_member's_sign": {"agree": 2, "disagree": 0}, "on_each_pair's_order": {"agree": 1, "disagree": 0}, "mean_difference": -0.045, "mean_absolute_difference_as_percent_of_the_mean_size": 2.0, "mean_absolute_difference_in_changes_between_members_as_percent_of_their_mean_size": 9.0}, "RPBE against r²SCAN+rVV10": {"on_each_member's_sign": {"agree": 2, "disagree": 0}, "on_each_pair's_order": {"agree": 1, "disagree": 0}, "mean_difference": 0.29, "mean_absolute_difference_as_percent_of_the_mean_size": 12.9, "mean_absolute_difference_in_changes_between_members_as_percent_of_their_mean_size": 51.3}}}, {"quantity": "the saddle's energy from the gas, in eV", "methods_and_checks": [{"for": ["F"], "about": "Plane-wave PAW DFT on slabs in the DFT code, with no zero-point terms. A learned potential proposed the structures, r²SCAN+rVV10 converged them, and any other method is a single point on those. Where 17 saddles from the same search were set against experiments, mostly for small molecules on silicon and metals, r²SCAN+rVV10's energy from the gas was off by 0.38 eV on average (70% of their mean size), and too low in 16. Against seven measured activation energies of eliminations from silanes, halodisilanes and germanes in the gas, r²SCAN+rVV10 with zero-point terms was off by 0.18 eV on average (8%), and missed our mark on the changes between like reactions (0.28 eV off, or about 100% of their mean size). On those molecules ωB97M-V (7%) and CCSD(T) (5%) met our marks. The highest step of one atom's removal didn't predict the measured activation energies of eight whole etches of Si and SiO₂, and missed our mark. Three of those, all by halogens or their atoms, had a stage for which no path to a stable product was found, and the other five were off by 0.8 eV on average (about 80%). RPBE has no dispersion term, so can put a state that dispersion binds, as it does a large adsorbed molecule, far too high. The methods' agreement is therefore also counted without it."}, {"for": ["Br"], "about": "Plane-wave PAW DFT on slabs in the DFT code, with no zero-point terms. A learned potential proposed the structures, r²SCAN+rVV10 converged them, and any other method is a single point on those. Where 17 saddles from the same search were set against experiments, mostly for small molecules on silicon and metals, r²SCAN+rVV10's energy from the gas was off by 0.38 eV on average (70% of their mean size), and too low in 16. Against seven measured activation energies of eliminations from silanes, halodisilanes and germanes in the gas, r²SCAN+rVV10 with zero-point terms was off by 0.18 eV on average (8%), and missed our mark on the changes between like reactions (0.28 eV off, or about 100% of their mean size). On those molecules ωB97M-V (7%) and CCSD(T) (5%) met our marks. The highest step of one atom's removal didn't predict the measured activation energies of eight whole etches of Si and SiO₂, and missed our mark. Three of those, all by halogens or their atoms, had a stage for which no path to a stable product was found, and the other five were off by 0.8 eV on average (about 80%). RPBE has no dispersion term, so can put a state that dispersion binds, as it does a large adsorbed molecule, far too high. The methods' agreement is therefore also counted without it. A value “on a cluster” is a hybrid's on the slab, corrected to the named method on a cluster that is cut from it, and so isn't independent of that hybrid's."}], "members": [{"member": "F", "r²SCAN+rVV10": 1.28, "HSE06-D3(BJ)": 1.55, "rev-vdW-DF2": 1.38, "RPBE": 1.96, "ωB97M-V": 1.47}, {"member": "Br", "r²SCAN+rVV10": 2.46, "HSE06-D3(BJ)": 2.71, "rev-vdW-DF2": 2.43, "RPBE": 3.12, "ωB97M-V on a cluster": 2.75}], "agreement": {"margin": 0.03, "all methods but RPBE and ωB97M-V on a cluster": {"on_each_member's_sign": {"agree": 2, "disagree": 0}, "on_each_pair's_order": {"agree": 1, "disagree": 0}}, "all methods": {"on_each_member's_sign": {"agree": 2, "disagree": 0}, "on_each_pair's_order": {"agree": 1, "disagree": 0}}, "HSE06-D3(BJ) against r²SCAN+rVV10": {"on_each_member's_sign": {"agree": 2, "disagree": 0}, "on_each_pair's_order": {"agree": 1, "disagree": 0}, "mean_difference": 0.26, "mean_absolute_difference_as_percent_of_the_mean_size": 13.9, "mean_absolute_difference_in_changes_between_members_as_percent_of_their_mean_size": 1.7}, "rev-vdW-DF2 against r²SCAN+rVV10": {"on_each_member's_sign": {"agree": 2, "disagree": 0}, "on_each_pair's_order": {"agree": 1, "disagree": 0}, "mean_difference": 0.035, "mean_absolute_difference_as_percent_of_the_mean_size": 3.5, "mean_absolute_difference_in_changes_between_members_as_percent_of_their_mean_size": 11.0}, "RPBE against r²SCAN+rVV10": {"on_each_member's_sign": {"agree": 2, "disagree": 0}, "on_each_pair's_order": {"agree": 1, "disagree": 0}, "mean_difference": 0.67, "mean_absolute_difference_as_percent_of_the_mean_size": 35.8, "mean_absolute_difference_in_changes_between_members_as_percent_of_their_mean_size": 1.7}}}, {"quantity": "the adsorption energy, in eV", "methods_and_checks": [{"for": ["F"], "about": "Plane-wave PAW DFT on slabs in the DFT code, with no zero-point terms. A learned potential proposed the structures, r²SCAN+rVV10 converged them, and any other method is a single point on those. Where 17 saddles from the same search were set against experiments, mostly for small molecules on silicon and metals, r²SCAN+rVV10's energy from the gas was off by 0.38 eV on average (70% of their mean size), and too low in 16. Against seven measured activation energies of eliminations from silanes, halodisilanes and germanes in the gas, r²SCAN+rVV10 with zero-point terms was off by 0.18 eV on average (8%), and missed our mark on the changes between like reactions (0.28 eV off, or about 100% of their mean size). On those molecules ωB97M-V (7%) and CCSD(T) (5%) met our marks. The highest step of one atom's removal didn't predict the measured activation energies of eight whole etches of Si and SiO₂, and missed our mark. Three of those, all by halogens or their atoms, had a stage for which no path to a stable product was found, and the other five were off by 0.8 eV on average (about 80%). RPBE has no dispersion term, so can put a state that dispersion binds, as it does a large adsorbed molecule, far too high. The methods' agreement is therefore also counted without it."}, {"for": ["Br"], "about": "Plane-wave PAW DFT on slabs in the DFT code, with no zero-point terms. A learned potential proposed the structures, r²SCAN+rVV10 converged them, and any other method is a single point on those. Where 17 saddles from the same search were set against experiments, mostly for small molecules on silicon and metals, r²SCAN+rVV10's energy from the gas was off by 0.38 eV on average (70% of their mean size), and too low in 16. Against seven measured activation energies of eliminations from silanes, halodisilanes and germanes in the gas, r²SCAN+rVV10 with zero-point terms was off by 0.18 eV on average (8%), and missed our mark on the changes between like reactions (0.28 eV off, or about 100% of their mean size). On those molecules ωB97M-V (7%) and CCSD(T) (5%) met our marks. The highest step of one atom's removal didn't predict the measured activation energies of eight whole etches of Si and SiO₂, and missed our mark. Three of those, all by halogens or their atoms, had a stage for which no path to a stable product was found, and the other five were off by 0.8 eV on average (about 80%). RPBE has no dispersion term, so can put a state that dispersion binds, as it does a large adsorbed molecule, far too high. The methods' agreement is therefore also counted without it. A value “on a cluster” is a hybrid's on the slab, corrected to the named method on a cluster that is cut from it, and so isn't independent of that hybrid's."}], "members": [{"member": "F", "r²SCAN+rVV10": -0.57, "HSE06-D3(BJ)": -0.45, "rev-vdW-DF2": -0.46, "RPBE": 0.02, "ωB97M-V": -0.59}, {"member": "Br", "r²SCAN+rVV10": -0.17, "HSE06-D3(BJ)": -0.14, "rev-vdW-DF2": -0.13, "RPBE": 0.04, "ωB97M-V on a cluster": -0.13}], "agreement": {"margin": 0.03, "all methods but RPBE and ωB97M-V on a cluster": {"on_each_member's_sign": {"agree": 2, "disagree": 0}, "on_each_pair's_order": {"agree": 1, "disagree": 0}}, "all methods": {"on_each_member's_sign": {"agree": 0, "disagree": 1, "too_close_to_tell": 1}, "on_each_pair's_order": {"agree": 0, "disagree": 0, "too_close_to_tell": 1}}, "HSE06-D3(BJ) against r²SCAN+rVV10": {"on_each_member's_sign": {"agree": 2, "disagree": 0}, "on_each_pair's_order": {"agree": 1, "disagree": 0}, "mean_difference": 0.075, "mean_absolute_difference_as_percent_of_the_mean_size": 20.3, "mean_absolute_difference_in_changes_between_members_as_percent_of_their_mean_size": 22.5}, "rev-vdW-DF2 against r²SCAN+rVV10": {"on_each_member's_sign": {"agree": 2, "disagree": 0}, "on_each_pair's_order": {"agree": 1, "disagree": 0}, "mean_difference": 0.075, "mean_absolute_difference_as_percent_of_the_mean_size": 20.3, "mean_absolute_difference_in_changes_between_members_as_percent_of_their_mean_size": 17.5}, "RPBE against r²SCAN+rVV10": {"on_each_member's_sign": {"agree": 0, "disagree": 1, "too_close_to_tell": 1}, "on_each_pair's_order": {"agree": 0, "disagree": 0, "too_close_to_tell": 1}, "mean_difference": 0.4, "mean_absolute_difference_as_percent_of_the_mean_size": 108.1, "mean_absolute_difference_in_changes_between_members_as_percent_of_their_mean_size": 95.0}}}, {"quantity": "the reaction energy, in eV", "methods_and_checks": [{"for": ["F"], "about": "Plane-wave PAW DFT on slabs in the DFT code, with no zero-point terms. A learned potential proposed the structures, r²SCAN+rVV10 converged them, and any other method is a single point on those. Where 17 saddles from the same search were set against experiments, mostly for small molecules on silicon and metals, r²SCAN+rVV10's energy from the gas was off by 0.38 eV on average (70% of their mean size), and too low in 16. Against seven measured activation energies of eliminations from silanes, halodisilanes and germanes in the gas, r²SCAN+rVV10 with zero-point terms was off by 0.18 eV on average (8%), and missed our mark on the changes between like reactions (0.28 eV off, or about 100% of their mean size). On those molecules ωB97M-V (7%) and CCSD(T) (5%) met our marks. The highest step of one atom's removal didn't predict the measured activation energies of eight whole etches of Si and SiO₂, and missed our mark. Three of those, all by halogens or their atoms, had a stage for which no path to a stable product was found, and the other five were off by 0.8 eV on average (about 80%). RPBE has no dispersion term, so can put a state that dispersion binds, as it does a large adsorbed molecule, far too high. The methods' agreement is therefore also counted without it."}, {"for": ["Br"], "about": "Plane-wave PAW DFT on slabs in the DFT code, with no zero-point terms. A learned potential proposed the structures, r²SCAN+rVV10 converged them, and any other method is a single point on those. Where 17 saddles from the same search were set against experiments, mostly for small molecules on silicon and metals, r²SCAN+rVV10's energy from the gas was off by 0.38 eV on average (70% of their mean size), and too low in 16. Against seven measured activation energies of eliminations from silanes, halodisilanes and germanes in the gas, r²SCAN+rVV10 with zero-point terms was off by 0.18 eV on average (8%), and missed our mark on the changes between like reactions (0.28 eV off, or about 100% of their mean size). On those molecules ωB97M-V (7%) and CCSD(T) (5%) met our marks. The highest step of one atom's removal didn't predict the measured activation energies of eight whole etches of Si and SiO₂, and missed our mark. Three of those, all by halogens or their atoms, had a stage for which no path to a stable product was found, and the other five were off by 0.8 eV on average (about 80%). RPBE has no dispersion term, so can put a state that dispersion binds, as it does a large adsorbed molecule, far too high. The methods' agreement is therefore also counted without it. A value “on a cluster” is a hybrid's on the slab, corrected to the named method on a cluster that is cut from it, and so isn't independent of that hybrid's."}], "members": [{"member": "F", "r²SCAN+rVV10": 0.45, "HSE06-D3(BJ)": 0.67, "rev-vdW-DF2": 0.58, "RPBE": 1.1, "ωB97M-V": 0.5}, {"member": "Br", "r²SCAN+rVV10": 1.31, "HSE06-D3(BJ)": 1.5, "rev-vdW-DF2": 1.34, "RPBE": 1.99, "ωB97M-V on a cluster": 1.38}], "agreement": {"margin": 0.03, "all methods but RPBE and ωB97M-V on a cluster": {"on_each_member's_sign": {"agree": 2, "disagree": 0}, "on_each_pair's_order": {"agree": 1, "disagree": 0}}, "all methods": {"on_each_member's_sign": {"agree": 2, "disagree": 0}, "on_each_pair's_order": {"agree": 1, "disagree": 0}}, "HSE06-D3(BJ) against r²SCAN+rVV10": {"on_each_member's_sign": {"agree": 2, "disagree": 0}, "on_each_pair's_order": {"agree": 1, "disagree": 0}, "mean_difference": 0.205, "mean_absolute_difference_as_percent_of_the_mean_size": 23.3, "mean_absolute_difference_in_changes_between_members_as_percent_of_their_mean_size": 3.5}, "rev-vdW-DF2 against r²SCAN+rVV10": {"on_each_member's_sign": {"agree": 2, "disagree": 0}, "on_each_pair's_order": {"agree": 1, "disagree": 0}, "mean_difference": 0.08, "mean_absolute_difference_as_percent_of_the_mean_size": 9.1, "mean_absolute_difference_in_changes_between_members_as_percent_of_their_mean_size": 11.6}, "RPBE against r²SCAN+rVV10": {"on_each_member's_sign": {"agree": 2, "disagree": 0}, "on_each_pair's_order": {"agree": 1, "disagree": 0}, "mean_difference": 0.665, "mean_absolute_difference_as_percent_of_the_mean_size": 75.6, "mean_absolute_difference_in_changes_between_members_as_percent_of_their_mean_size": 3.5}}}]}